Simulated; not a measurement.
{"formula": "BiNiB3O7", "space_group": "Aem2", "property": "altermagnetism and spin splitting", "method": {"name": "r²SCAN+U (U = 2.4 eV on Ni)", "program": "dft", "known_error": "Its classing of a given order agreed with a second analysis for all 137 antiferromagnets in our tests, so it is as sure as the calculated order and structure."}, "notes": ["The values leave out spin–orbit coupling.", "The remaining notes are on the crystal's structure and ground state.", "In our tests on oxides of divalent Mn or Ni, the gap in r²SCAN with a U was mostly too narrow, by up to 1.8 eV.", "With spin–orbit coupling a gap in r²SCAN+U is usually too narrow, so it needn't be nearer the real one than the gap without.", "r²SCAN+U can choose the wrong magnetic order, or give one to a crystal that really has none."], "caution": "Some of these results are doubtful; see the notes after them.", "values": {"is_altermagnet": false, "largest_spin_moment_within_a_sphere_μB": 1.68, "best_other_order_less_best_altermagnet_meV_per_magnetic_atom": -0.3}, "structure": {"cell": {"a": 4.601, "b": 11.88, "c": 8.082}, "sites": [["Bi", "4c", 0.0448, 0.25, 0], ["Ni", "4a", 0, 0, 0.2003], ["B", "4b", 0.5, 0, 0.4455], ["B", "8d", 0.451, 0.1339, 0.6937], ["O", "4c", 0.3201, 0.25, 0.6858], ["O", "8d", 0.2417, 0.1389, 0.1899], ["O", "8d", 0.3114, 0.0729, 0.5497], ["O", "8d", 0.3224, 0.0767, 0.8427]], "relaxed_in": "r²SCAN+U (U = 2.4 eV on Ni)", "starting_structure": "a guess, made by putting other elements into another crystal's structure, and relaxing or resizing it with learned potentials"}, "ground_state": {"method": "r²SCAN+U", "program": "dft", "energy_above_hull_meV_per_atom": 0, "magnetic_order": "antiferromagnetic"}, "notes_on_the_results": {"notes": ["In the calculated order, spins are parallel out to 4.04 Å, and opposed in all of the Ni–Ni pairs at 4.60 Å and in all at 5.94 Å. The real crystal's pattern can be another.", "It isn't an altermagnet, since a translation takes one spin's atoms to the other's, which makes the two spins' bands the same at every k-point. Of the orders that were searched, the best altermagnet lies within 0.5 meV per Ni of it, which is too close to rank. That compares the best order of each sort on the structure and k-points of the search's rougher runs, and so leaves out what each gains by relaxing.", "The remaining notes are on the crystal's structure and ground state.", "The ground state's band edges weren't searched for again with spin–orbit coupling, so its gap with that may be too wide."]}}